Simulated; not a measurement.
{"formula": "Bi", "space_group": "R-3m", "property": "the elastic constants, and the bulk, shear and Young's moduli", "method": {"name": "small strains, starting from the crystal as relaxed in vdW-DF3-opt2", "program": "VASP 6.6.1", "run_in": "vdW-DF3-opt2", "as_run": ["VASP strained the relaxed crystal, in vdW-DF3-opt2."], "by_quantity": ["bulk modulus: vdW-DF3-opt2, Hill's mean"], "in_general": "The cell is strained slightly along each independent direction, its atoms are relaxed, and the elastic constants are read from the stresses, in the ground state's own method and magnetic order. The moduli are Hill's means for a dense polycrystal at 0 K. They say how a perfect crystal gives at first, and nothing of when it yields or breaks. Our DFT code, VASP or ABINIT gives the forces and stresses, and our own scripts fit the constants to them. Outside our DFT code they also relax the atoms, and they correct VASP's stress for its cutoff."}, "notes": ["VASP strained the relaxed crystal, in vdW-DF3-opt2."], "caution": "Some of these results are doubtful; see the notes after them.", "structure": {"cell": {"a": 4.566, "c": 11.836}, "sites": [["Bi", "6c", 0, 0, 0.2352]], "relaxed_in": "vdW-DF3-opt2", "starting_structure": "a measured one from the Crystallography Open Database"}, "values": {"bulk_modulus_in_GPa": 35, "shear_modulus_in_GPa": 16, "Young's_modulus_in_GPa": 42}, "notes_on_the_results": {"notes": ["Elastic constants in GPa (atoms relaxed under strains of about 1%, x along a and y in the plane of a and b): C₁₁ = 75.5, C₁₂ = 23.5, C₁₃ = 23.9, C₃₃ = 37.7, C₄₄ = 14.8, C₁₄ = −9.7.", "A polycrystal, by Hill's mean: bulk modulus 34.8 GPa, shear modulus 16.3 GPa, Young's modulus 42.3 GPa, Poisson's ratio 0.30. The crystal is so anisotropic that the mean is only a rough guide, since Reuss's and Voigt's bounds put the shear modulus between 13.7 and 18.9 GPa."]}, "run_times": {"this_calculation": ["The learned potential PET-OMat, finite-difference Hessian to precondition DFT's relaxation, 4 runs (2 atoms): 8 s each on 4 vCPUs (AMD EPYC), summing to 32 s.", "VASP, vdW-DF3-opt2 relaxation in a fixed cell for the elastic constants, 4 runs (2 atoms, 18×18×18 k-mesh): from 7.1 min (4 steps) to 20 min (3 steps) on 16 vCPUs, summing to 45 min.", "Together these used 12 vCPU-hours."]}}